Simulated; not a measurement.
{"formula": "Ag3In2(PO4)3", "space_group": "C2/c", "property": "orbital make-up of the electronic states", "method": {"name": "r²SCAN, with Löwdin's projections of the states", "program": "our DFT code", "known_error": "In our tests on 61 crystals, our DFT code and VASP agreed within 0.05 eV on a centre and 1 point on a share nine times in ten, but another choice of orbitals often changes a share by 10 to 60% of itself, and typically moves a centre by 0.1 eV, or by 0.3 for an early metal's d and 0.7 for a metal's p."}, "notes": ["Our DFT code projects the states on free atoms' orbitals, made orthogonal by Löwdin's method, and our own script averages over energy, so counts and shares are approximate.", "A shell's centre is the mean energy of the middle 80% of its filled states, over all its element's atoms, and its marks are the means around their 10% and 90% points. Its count includes its share of the bonds, so a formally empty shell has one too.", "What a shell has below the lowest energy that is counted, as in the 2s bands of N, O and F, is left out, so its count can be short.", "Energies are from the valence-band top, and states are counted down to −12 eV, or −17 for In 5s. A shell may have gaps between its marks, so its centre is a mean and needn't be a level. Weight in a distant band can pull a mark far out, and the centre too.", "The shares of the highest filled and the lowest empty state are means over any states that are degenerate with them. Those within 0.3 eV can differ, since a flatter band nearby can outweigh that state.", "These states are calculated without spin–orbit coupling, which would split In 5p.", "The remaining notes are on the crystal's structure and ground state.", "r²SCAN puts Cu's and Ag's filled d levels too high, so such a compound's gap is typically 0.8 to 1.5 eV too narrow, and can close."], "caution": "Some of these results are doubtful; see the notes after them.", "values": {"filled_shells": {"Ag 4d": {"electrons_per_atom": 9.9, "centre_eV": -1.54, "lower_mark_eV": -3.2, "upper_mark_eV": -0.5}, "In 5s": {"electrons_per_atom": 0.5, "centre_eV": -7.64, "lower_mark_eV": -10.0, "upper_mark_eV": -4.3}, "In 5p": {"electrons_per_atom": 0.8, "centre_eV": -6.14, "lower_mark_eV": -9.2, "upper_mark_eV": -3.5}, "P 3p": {"electrons_per_atom": 1.1, "centre_eV": -6.39, "lower_mark_eV": -7.6, "upper_mark_eV": -3.8}, "O 2p": {"electrons_per_atom": 5.0, "centre_eV": -4.23, "lower_mark_eV": -7.6, "upper_mark_eV": -1.7}}, "shares_within_0.3_eV_of_the_valence_band_top_percent": {"Ag 4d": 66, "O 2p": 31, "P 3p": 1, "the rest": 3}, "shares_within_0.3_eV_of_the_conduction_band_bottom_percent": {"In 5s": 22, "O 2p": 5, "In 5p": 1, "Ag 4d": 1, "the rest": 71}, "shares_of_the_highest_filled_state_percent": {"Ag 4d": 63, "O 2p": 34, "P 3p": 1, "the rest": 2}, "shares_of_the_lowest_empty_state_percent": {"In 5s": 23, "O 2p": 2, "Ag 4d": 1, "the rest": 74}}, "structure": {"cell": {"a": 12.635, "b": 12.875, "c": 6.621, "beta": 113.61}, "sites": [["Ag", "4a", 0, 0, 0], ["Ag", "4e", 0, 0.2188, 0.25], ["Ag", "4e", 0, 0.4976, 0.25], ["In", "8f", 0.2276, 0.3439, 0.1533], ["P", "4e", 0, 0.7695, 0.25], ["P", "8f", 0.2401, 0.3986, 0.6371], ["O", "8f", 0.0522, 0.3009, 0.9555], ["O", "8f", 0.0904, 0.1583, 0.7203], ["O", "8f", 0.1386, 0.0727, 0.3344], ["O", "8f", 0.1684, 0.4984, 0.6298], ["O", "8f", 0.1758, 0.3383, 0.4205], ["O", "8f", 0.241, 0.329, 0.8307]], "relaxed_in": "r²SCAN", "starting_structure": "a calculated one from the Materials Project"}, "ground_state": {"method": "r²SCAN", "program": "our DFT code", "energy_above_hull_meV_per_atom": 0, "magnetic_order": "none"}, "notes_on_the_results": {"notes": ["The rest of the states lies in shells that aren't named, such as most elements' outer s, or in no orbital, as between the atoms. At the conduction-band bottom it is so large that the named shells are a poor description. Most metals' empty p shells aren't projected on, so their neighbours' counts and shares take in part of that weight."]}, "run_times": {"this_property": ["Our DFT code, r²SCAN single point with density of states (40 atoms, 36 k-points, 441-point k-mesh for the density of states): 1.7 min on 16 vCPUs (AMD EPYC)."]}}